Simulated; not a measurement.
{"formula": "ScCoBi", "space_group": "F-43m", "property": "optical response and colour of a metal", "method": {"name": "r²SCAN", "program": "dft", "known_error": "In our tests on 21 metals, its reflectance near 633 nm missed the measured one by 4 percentage points in the median, but by 19 to 28 in copper, TiN and AuAl₂, and in an earlier test by 38 in VN."}, "notes": ["The spectrum is that of independent particles, without local fields or spin–orbit coupling. The free electrons' damping isn't calculated, but taken as 0.1 eV. The transitions between bands are smeared by 0.1 eV, and their lifetimes, which would smooth peaks and dips, are left out.", "A reflectance is a flat surface's at normal incidence, and the colour is that of its mirror reflection in daylight. They and ε are means over polarisations. The film is free-standing and has that mean ε, and the sunlight is AM1.5G. The sphere is far smaller than the wavelength, and a value for a range is a mean over photon energy.", "These are the figures of the magnetic order that is given, and can change much with that order. The plasma energy and colour can be far off if the moments are false. Its magnetic order, with its orbitals, has less symmetry than the structure, and so adds to any difference between polarisations. Domains, or warmth, would average that part out.", "The lowest plasmon is taken as the first energy at which ε₁ rises through zero with an ε₂ under 2, or under 5 if that zero is sharp. The strongest peak of energy loss can lie far higher. Over 8 eV ε₁ often grazes zero, so the plasmon can be many eV wide, and another zero could have counted. Its energy hasn't been tested against measurement.", "The remaining notes are on the crystal's structure and ground state.", "r²SCAN puts the magnetic metals Cr, Fe and Co too low in energy beside many of their compounds, so one that has been made can seem unstable, most of all where that element is among its competing phases.", "r²SCAN can give a metal moments that are too large, or that the real one lacks, and can choose the wrong order."], "caution": "The crystal's structure or ground state is in some doubt; see the notes after the results.", "values": {"unscreened_plasma_energy_of_free_electrons_eV": 2.47, "polarisation_of_plasmon_and_onset": "in the direction in which the crystal conducts best", "lowest_plasmon_eV": 14.77, "interband_onset_eV": null, "reflectance_percent": {"450 nm": 44, "550 nm": 42, "633 nm": 42, "650 nm": 43}, "permittivity_at_633_nm": {"ε1": 10, "ε2": 14}, "interband_ε2": {"0.5 eV": 47, "0.75 eV": 15, "1 eV": 10, "1.25 eV": 5.9, "1.5 eV": 9.3, "2 eV": 14, "3 eV": 15, "5 eV": 13}, "colour_CIELAB": {"L*": 71, "a*": 1, "b*": -2, "C*": 2}, "sunlight_absorbed_by_an_opaque_piece_percent": 56, "daylight_through_a_10_nm_film_percent": 29, "width_of_hyperbolic_range_eV": null, "absorption_of_a_small_sphere_in_water_um2_per_um3": {"400 to 700 nm": 11, "700 to 1350 nm": 6.2}, "mean_interband_ε2_from_800_to_2500_nm": 14}, "structure": {"cell": {"a": 6.249}, "sites": [["Sc", "4a", 0, 0, 0], ["Co", "4c", 0.25, 0.25, 0.25], ["Bi", "4b", 0.5, 0.5, 0.5]], "relaxed_in": "r²SCAN", "starting_structure": "a calculated one from the Open Quantum Materials Database"}, "ground_state": {"method": "r²SCAN", "program": "dft", "energy_above_hull_meV_per_atom": 230, "magnetic_order": "antiferromagnetic"}, "notes_on_the_results": {"notes": ["The free electrons' plasma energy is 2.47 eV (2.7 at 21° from a, 2.7 at 21° from b and 1.9 along c). The plasmon is given for light polarised in the direction in which the crystal conducts best. That polarisation's ε₁ first rises through zero at 1.10 eV, but with an ε₂ of 9.6 that is too damped to count as a plasmon. The lowest zero that is sharp, or has little loss, is the plasmon at 14.77 eV.", "Up to 8 eV, the mean ε₂ of the transitions between bands has a local peak of 15 at 2.8 eV. For light polarised in the direction in which the crystal conducts best, the ε₂ of the transitions between bands is already over 1 at 0.3 eV, the lowest energy that is looked at, so no onset is given. A clear window, in which it stays under 1 just above the plasmon, is looked for only where the plasmon lies under 5 eV.", "At 633 nm, depending on the polarisation, the reflectance runs from 41 to 45%, a contrast of 4 points.", "Between 0.5 and 5 eV, a small sphere of it in water absorbs with its most prominent peak at 1.11 eV, where its cross-section for each volume is 9.1 μm² per μm³ and ε is 0.15 + 9.4i for the polarisation that absorbs most. By 5 eV that cross-section has risen further, to 38. The sphere's plasmon needs ε₁ near −3.5 and a small ε₂.", "From 4.68 eV to 4.99 eV, ε₁ is negative for one polarisation and positive for another, and that is the widest of several such stretches. But to count as hyperbolic it has to be larger in size than ε₂ in both, and no such range is 0.05 eV wide. Within that stretch it comes nearest at 4.92 eV, where ε is −0.66 + 12i along c and 0.51 + 13i along a.", "The order of its spins splits polarisations that the structure makes alike, so its contrast between polarisations and any hyperbolic range may owe something to that order, and aren't given as values.", "The remaining notes are on the crystal's structure and ground state.", "In its magnetic order, a distortion strains the crystal by up to 0.3%, which is averaged out in the structure that is given."]}, "run_times": {"this_property": ["r²SCAN single point with independent-particle optics (12 atoms, 864 k-points, 198 bands, k·p interpolation between the k-points, spin-polarised): 4.0 min on 16 vCPUs (AMD EPYC)."]}}